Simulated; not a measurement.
{"material": "amorphous SiO₂/largely crystalline HfO₂ with an oxide layer of 75% Dy and 25% Gd", "family": "dipole layers between amorphous silica and largely crystalline hafnia", "design": {"dopant": "Gd", "codopant": "Dy", "share": 75}, "added_cations_1e14_per_cm2": {"Dy": 5.44, "Gd": 1.81}, "method": "Learned potentials made this structure. NEP89 quenched the two films, and PET-MAD relaxed them, and then, with every mass set to 25 u, melted the middle of the stack at 5000 K, held it at 3200 K for 4.5 ps, cooled it to 1400 K in 9 ps and then to 100 K, and relaxed it. r²SCAN in VASP at 420 eV (PAW, Γ point, dipole correction) then relaxed it for up to 12 steps, towards 0.12 eV/Å. Atoms tagged 0 stayed where the potentials put them, and those tagged 2 moved as one body. A threshold shift is the vacuum step of a blank, which is the same stack with a layer of HfO₂, less this stack's. The learned potential is poor for open 4f shells, so it melted Y in place of Dy, and only the DFT relaxation tells the two apart. There Dy is trivalent, with its 4f electrons held in the core, so their levels are left out of the gap. The learned potential is poor for open 4f shells, so it melted Y in place of Gd, and only the DFT relaxation tells the two apart. There Gd is trivalent, with its 4f electrons held in the core, so their levels are left out of the gap. Our DFT code has no PAW file of Eu, Gd or Yb with 4f in the core, so VASP calculated these cells. The undoped ones are our DFT code's.", "check_against_measurements": "This method missed its check: for six elements, differences between mean shifts were 0.32 V off, where 0.25 was allowed and predicting no change gives 0.44. That supports a large change's direction, and not its size. The other quantities are unchecked. Measured with Dy alone, in other stacks: about −0.25 V from a 1 nm cap, of which an unknown share reached the interface (Van Elshocht et al., Journal of Vacuum Science and Technology B 27, 209, 2009). Measured with Gd alone, in other stacks: about −0.35 V from a cap of unknown dose, though +0.11 V without the gate's silicon overlayer (Caraveo-Frescas et al., Applied Physics Letters, 2012).", "limits": "There is no silicon channel, gate metal or fixed charge, and the layer was put at the interface by hand. The potentials have no explicit long-range electrostatics. PET-MAD's energies favour large dipoles more than r²SCAN's do, so it probably exaggerates differences between layers. The slab's free faces can set its gap. The melt's height is fixed by an assumed volume for each oxide, which the added thickness mostly repeats.", "note": "This is one small glass. Its step scatters from glass to glass by 0.6 to 1.2 V, depending on the layer, so only the mean of many is a prediction. A state's shares are of its weight inside VASP's PAW spheres, and another division would give other shares.", "caution": "Some of these results are doubtful; see the notes after them.", "zero_of_the_shifts": "The blank only adds HfO₂ to HfO₂, which should shift nothing, yet its vacuum step lies 0.26 ± 0.05 V from that of the stack with no layer, for an unknown cause. So the zero of these shifts is unsure by about that much, and those from the blank were mostly more negative than the measured ones.", "threshold_shift_of_all_cells_V": {"mean": -0.451, "standard_error": 0.075, "cells": 128, "mean_from_the_stack_with_no_layer": -0.186}, "r2SCAN": {"vacuum_step_hafnia_less_silica_eV": -0.151, "slab_gap_eV": 4.188, "highest_filled_state_shares": {"Si": 0.0, "O": 0.95, "Hf": 0.05, "Dy": 0.0, "Gd": 0.0}, "lowest_empty_state_shares": {"Si": 0.17, "O": 0.4, "Hf": 0.06, "Dy": 0.25, "Gd": 0.12}, "threshold_shift_V": -1.715, "largest_force_left_eV_per_angstrom": 0.14, "dopants": {"Dy": {"effective_coordination_number": 5.3, "oxygen_bond_angstrom": 2.246, "share_of_its_oxygens_on_Si": 0.17, "share_of_its_oxygens_on_Hf": 0.71}, "Gd": {"effective_coordination_number": 5.49, "oxygen_bond_angstrom": 2.284, "share_of_its_oxygens_on_Si": 0.4, "share_of_its_oxygens_on_Hf": 0.5}}, "Si_O_Si_bridges": 45, "oxygens_on_one_Si": 6, "O_O_bonds": 0}, "structure_from_the_learned_potentials": {"cell_angstrom": [10.5, 10.5, 29.0], "elements": "Si O O O O Si O Si O O O O O O O O Si O O O O Si Si O Si Si Si Si O O O O O O O O O Si O O O Si Si O O O Si O Si Si Si Si O O Si O O O O O O O Si Si O O Si Si O Si O O O O O O O Hf O O O O O O Hf Hf Hf Hf Hf Hf Hf O O Hf Hf Hf Hf Hf Hf Hf Hf Hf Hf O O O O O Hf O O O Hf O O Hf O O O O O O O O O O O O O Hf O O Hf O O O O O Hf O O O O O O O Dy O Dy Dy Gd Dy O Dy O Gd O O O O O Dy O O", "tags": "00000110011001011111111110001000100000011011111001110100100101001111111022111212111212111222212111111221221221112122111222122212221122221112211211111111111111111111", "positions_angstrom": [[9.438, 1.567, 7.36], [3.667, 6.087, 7.52], [10.252, 8.343, 5.74], [7.912, 2.169, 7.513], [0.241, 3.894, 8.641], [1.191, 7.967, 11.788], [8.499, 9.346, 13.192], [0.986, 3.529, 7.268], [6.335, 0.138, 7.275], [6.907, 6.066, 11.762], [4.4, 10.255, 10.385], [3.45, 8.221, 9.043], [4.907, 9.695, 5.383], [1.286, 2.165, 10.553], [9.073, 8.654, 8.239], [2.492, 4.148, 11.884], [1.163, 4.967, 12.39], [7.437, 1.966, 13.848], [0.171, 4.898, 11.09], [4.064, 10.033, 13.024], [2.711, 8.455, 11.458], [6.411, 7.229, 10.747], [6.194, 2.193, 12.851], [1.431, 6.548, 12.513], [9.829, 4.787, 9.71], [6.342, 1.71, 7.63], [2.511, 9.424, 8.453], [1.383, 8.343, 5.943], [0.601, 8.965, 12.903], [2.467, 2.821, 7.39], [5.47, 8.047, 7.323], [5.261, 2.635, 6.814], [6.315, 3.579, 12.023], [9.355, 0.16, 6.58], [1.267, 4.969, 6.594], [10.402, 2.577, 6.504], [9.43, 6.233, 8.98], [3.481, 10.419, 5.795], [10.253, 1.352, 8.754], [1.664, 10.249, 9.56], [5.499, 6.666, 9.518], [2.72, 5.62, 6.273], [3.509, 0.952, 13.654], [8.367, 4.256, 10.31], [5.918, 1.742, 9.178], [5.452, 8.203, 11.689], [2.557, 2.604, 11.433], [7.583, 8.795, 5.994], [6.082, 9.27, 6.459], [5.113, 1.222, 10.445], [4.131, 9.204, 11.616], [9.261, 7.731, 9.556], [2.229, 6.995, 5.509], [10.066, 0.242, 11.245], [9.071, 9.065, 6.651], [2.196, 9.582, 5.224], [10.32, 0.67, 13.888], [1.453, 8.596, 7.549], [3.56, 4.339, 5.607], [7.808, 7.938, 10.301], [3.37, 10.364, 7.435], [0.079, 7.956, 10.545], [4.518, 7.212, 8.332], [3.714, 2.834, 6.294], [6.137, 1.062, 11.69], [0.771, 4.331, 13.842], [9.888, 10.064, 12.778], [7.602, 4.56, 11.766], [2.406, 1.628, 12.715], [0.532, 0.823, 10.056], [3.96, 2.327, 10.703], [3.457, 1.497, 5.364], [0.414, 9.879, 21.749], [3.918, 2.105, 21.957], [9.467, 4.005, 15.825], [0.452, 6.124, 17.576], [2.196, 0.811, 19.839], [7.417, 0.633, 23.338], [0.711, 1.025, 17.844], [7.413, 9.878, 21.751], [5.763, 3.47, 20.081], [5.655, 6.003, 20.045], [0.402, 3.569, 18.105], [5.665, 7.039, 23.769], [7.51, 4.811, 19.674], [3.916, 0.631, 23.336], [9.228, 2.152, 18.136], [7.443, 10.103, 19.625], [2.327, 7.167, 17.544], [2.165, 8.47, 22.234], [9.166, 3.223, 22.253], [9.164, 4.597, 23.722], [2.166, 1.783, 23.773], [0.862, 4.599, 16.154], [5.666, 8.469, 22.233], [0.47, 10.026, 19.553], [2.243, 2.294, 18.375], [5.694, 2.216, 18.426], [5.706, 7.41, 18.614], [3.913, 4.938, 19.685], [3.834, 10.07, 19.672], [7.414, 5.889, 23.348], [3.915, 5.89, 23.347], [5.645, 8.713, 20.17], [9.164, 7.038, 23.768], [5.664, 9.844, 23.7], [7.205, 8.767, 18.133], [2.163, 4.597, 23.722], [5.666, 3.221, 22.254], [4.006, 3.53, 18.22], [7.205, 6.103, 18.033], [2.178, 3.516, 20.074], [0.415, 5.889, 23.346], [9.225, 1.343, 16.202], [3.913, 4.629, 21.768], [0.416, 0.633, 23.336], [5.62, 0.697, 19.827], [7.327, 0.984, 17.999], [7.569, 3.52, 18.067], [0.414, 4.631, 21.767], [5.665, 4.598, 23.722], [7.416, 4.631, 21.767], [2.13, 8.784, 20.044], [0.416, 2.108, 21.958], [9.168, 9.842, 23.701], [2.164, 7.039, 23.767], [2.45, 5.876, 15.984], [3.915, 7.353, 21.952], [0.414, 7.352, 21.95], [9.166, 8.468, 22.234], [9.217, 6.006, 19.675], [9.249, 0.773, 19.588], [2.167, 3.222, 22.253], [9.166, 1.781, 23.775], [7.415, 7.352, 21.95], [7.417, 2.107, 21.959], [8.374, 7.116, 15.738], [9.192, 3.482, 20.093], [0.403, 4.937, 19.635], [5.668, 1.782, 23.776], [2.166, 9.844, 23.702], [2.188, 6.023, 19.467], [9.166, 8.792, 20.063], [3.91, 9.878, 21.748], [4.06, 8.642, 18.125], [2.244, 8.714, 16.228], [7.153, 7.95, 14.249], [5.777, 5.59, 15.149], [9.088, 7.527, 18.003], [0.668, 10.374, 15.964], [9.548, 2.779, 14.054], [4.212, 4.411, 16.086], [0.192, 9.002, 17.805], [7.123, 0.899, 15.763], [2.207, 3.167, 16.343], [7.573, 5.079, 16.111], [8.564, 4.425, 13.018], [2.821, 0.639, 15.066], [4.794, 1.997, 13.721], [6.062, 9.504, 15.34], [5.717, 2.519, 16.374], [4.086, 9.836, 16.272], [3.9, 0.902, 17.921], [4.21, 6.117, 17.851]]}, "structure_after_r2SCAN": {"cell_angstrom": [10.5, 10.5, 29.0], "elements": "Si O O O O Si O Si O O O O O O O O Si O O O O Si Si O Si Si Si Si O O O O O O O O O Si O O O Si Si O O O Si O Si Si Si Si O O Si O O O O O O O Si Si O O Si Si O Si O O O O O O O Hf O O O O O O Hf Hf Hf Hf Hf Hf Hf O O Hf Hf Hf Hf Hf Hf Hf Hf Hf Hf O O O O O Hf O O O Hf O O Hf O O O O O O O O O O O O O Hf O O Hf O O O O O Hf O O O O O O O Dy O Dy Dy Gd Dy O Dy O Gd O O O O O Dy O O", "tags": "00000110011001011111111110001000100000011011111001110100100101001111111022111212111212111222212111111221221221112122111222122212221122221112211211111111111111111111", "positions_angstrom": [[9.438, 1.567, 7.36], [3.667, 6.087, 7.52], [10.252, 8.343, 5.74], [7.912, 2.169, 7.513], [0.241, 3.894, 8.641], [1.258, 8.055, 11.696], [8.527, 9.526, 13.132], [0.986, 3.529, 7.268], [6.335, 0.138, 7.275], [6.944, 6.133, 11.765], [4.502, 10.288, 10.304], [3.45, 8.221, 9.043], [4.907, 9.695, 5.383], [1.325, 2.184, 10.546], [9.073, 8.654, 8.239], [2.645, 4.284, 11.553], [1.378, 5.08, 12.205], [7.753, 1.969, 13.632], [0.238, 4.963, 11.056], [4.151, 10.196, 12.95], [2.723, 8.691, 11.412], [6.424, 7.265, 10.735], [6.403, 2.211, 12.801], [1.675, 6.638, 12.309], [9.854, 4.806, 9.713], [6.342, 1.71, 7.63], [2.511, 9.424, 8.453], [1.383, 8.343, 5.943], [0.56, 8.905, 12.854], [2.467, 2.821, 7.39], [5.47, 8.047, 7.323], [5.261, 2.635, 6.814], [6.428, 3.645, 12.062], [9.355, 0.16, 6.58], [1.267, 4.969, 6.594], [10.402, 2.577, 6.504], [9.43, 6.233, 8.98], [3.481, 10.419, 5.795], [10.253, 1.352, 8.754], [1.704, 10.296, 9.529], [5.516, 6.674, 9.51], [2.72, 5.62, 6.273], [3.668, 1.145, 13.578], [8.443, 4.284, 10.417], [6.021, 1.791, 9.174], [5.455, 8.248, 11.645], [2.655, 2.702, 11.286], [7.583, 8.795, 5.994], [6.082, 9.27, 6.459], [5.196, 1.25, 10.4], [4.193, 9.307, 11.577], [9.28, 7.74, 9.548], [2.229, 6.995, 5.509], [10.1, 0.224, 11.161], [9.071, 9.065, 6.651], [2.196, 9.582, 5.224], [10.577, 0.723, 13.696], [1.453, 8.596, 7.549], [3.56, 4.339, 5.607], [7.831, 7.961, 10.293], [3.37, 10.364, 7.435], [0.137, 7.988, 10.462], [4.518, 7.212, 8.332], [3.714, 2.834, 6.294], [6.225, 1.111, 11.631], [1.07, 4.466, 13.669], [9.949, 10.107, 12.709], [7.683, 4.664, 11.859], [2.595, 1.909, 12.684], [0.569, 0.847, 10.029], [4.023, 2.342, 10.552], [3.457, 1.497, 5.364], [0.947, 10.239, 21.403], [4.451, 2.465, 21.611], [9.96, 4.064, 15.735], [0.956, 6.356, 17.265], [2.726, 1.129, 19.491], [7.95, 0.993, 22.992], [1.214, 1.302, 17.515], [7.945, 10.239, 21.405], [6.272, 3.827, 19.753], [6.15, 6.354, 19.719], [0.974, 3.828, 17.829], [6.197, 7.4, 23.423], [8.029, 5.145, 19.362], [4.449, 0.991, 22.99], [9.745, 2.468, 17.801], [7.968, 10.406, 19.301], [2.823, 7.359, 17.232], [2.698, 8.83, 21.887], [9.698, 3.583, 21.907], [9.696, 4.957, 23.376], [2.699, 2.143, 23.427], [1.343, 4.803, 15.879], [6.198, 8.83, 21.887], [0.97, 10.336, 19.238], [2.762, 2.578, 18.054], [6.22, 2.55, 18.139], [6.212, 7.728, 18.278], [4.441, 5.245, 19.362], [4.362, 10.393, 19.35], [7.947, 6.249, 23.002], [4.447, 6.25, 23.001], [6.185, 9.052, 19.816], [9.697, 7.398, 23.422], [6.196, 10.204, 23.354], [7.732, 9.069, 17.799], [2.696, 4.957, 23.376], [6.199, 3.582, 21.908], [4.523, 3.818, 17.908], [7.67, 6.366, 17.718], [2.722, 3.837, 19.747], [0.947, 6.249, 23.0], [9.628, 1.511, 15.927], [4.446, 4.99, 21.422], [0.949, 0.993, 22.99], [6.128, 1.038, 19.519], [7.822, 1.294, 17.735], [8.097, 3.805, 17.819], [0.947, 4.991, 21.421], [6.198, 4.958, 23.376], [7.948, 4.991, 21.421], [2.643, 9.132, 19.732], [0.948, 2.468, 21.612], [9.701, 10.202, 23.355], [2.697, 7.399, 23.421], [2.924, 6.085, 15.663], [4.448, 7.713, 21.606], [0.947, 7.712, 21.604], [9.698, 8.828, 21.888], [9.735, 6.314, 19.334], [9.768, 1.098, 19.247], [2.7, 3.582, 21.907], [9.699, 2.142, 23.429], [7.948, 7.712, 21.604], [7.95, 2.467, 21.613], [8.836, 7.249, 15.481], [9.741, 3.82, 19.765], [0.921, 5.233, 19.318], [6.201, 2.142, 23.43], [2.699, 10.204, 23.356], [2.711, 6.325, 19.139], [9.674, 9.129, 19.748], [4.443, 10.238, 21.402], [4.518, 8.903, 17.846], [2.658, 8.864, 15.929], [7.323, 7.964, 14.189], [6.228, 6.046, 14.875], [9.572, 7.763, 17.656], [1.024, 10.52, 15.733], [9.878, 2.854, 13.916], [4.691, 4.73, 15.823], [0.642, 9.269, 17.53], [7.533, 0.971, 15.587], [2.742, 3.444, 16.036], [8.018, 5.191, 15.801], [8.616, 4.617, 13.16], [2.979, 0.856, 14.979], [5.043, 2.04, 13.726], [6.371, 9.608, 15.229], [6.35, 2.924, 16.076], [4.425, 10.064, 16.017], [4.452, 1.194, 17.586], [4.726, 6.391, 17.508]]}, "notes_on_the_results": {"known_limit": "Where our DFT code holds a lanthanide's 4f shell in the core, it uses pslibrary's PAW files with an added f projector. That projector was set by agreement with VASP, so a repeat in VASP isn't wholly independent. "}, "run_times": ["melt and quench of 2 cells with the learned potential PET-MAD, 64 runs (164 atoms): 3,601 to 6,739 s each on 4 vCPUs (AMD EPYC).", "r²SCAN relaxation in VASP, 128 runs (164 atoms): 1,107 to 6,938 s each on 16 vCPUs (AMD EPYC, Intel Xeon).", "HSE06 single point in VASP, 4 runs (164 atoms): 1,391 to 2,169 s each on 16 vCPUs (AMD EPYC, Intel Xeon)."]}